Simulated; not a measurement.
{"formula": "V2O5", "space_group": "Pmmn", "property": "quasiparticle band gap", "method": {"name": "G₀W₀ from r²SCAN with the DFT code's correction for the incomplete basis, without phonons or spin–orbit coupling", "program": "The DFT code, with the basis correction from", "known_error": "In our tests on 28 compounds of Ti, V or Cr, G₀W₀ from r²SCAN with the basis correction and the self-energy's diagonal alone missed 9 measured band gaps by 0.3 eV on average (by 6% in the median) and by 0.9 at worst, and was too wide in 7 and too narrow in 2. It lay from 0.27 eV below to 2.61 eV above the 19 measured optical gaps, which excitons can lower, and differed from them by 32% in the median. Spin–orbit coupling was included in 24 of those tests."}, "notes": ["Excitons absorb light below this gap: by some tens of meV in a covalent semiconductor, by up to several tenths of an eV in an oxide, and by 1 to 4 eV where molecular ions or separate groups, such as NO₂⁻ or VO₄³⁻, hold them.", "Coordinates of k are in the reciprocal axes of the conventional cell.", "The remaining notes are on the crystal's structure and ground state.", "A real form can lie above another if it is made at high pressure or temperature. DFT can also misrank two forms, as r²SCAN puts rutile above anatase, and hcp Co above bcc."], "caution": "The crystal's structure or ground state is in some doubt; see the notes after the results.", "structure": {"origin_choice": 2, "cell": {"a": 3.535, "b": 11.564, "c": 4.222}, "sites": [["V", "4e", 0.25, 0.1018, 0.1118], ["O", "2a", 0.25, 0.25, 1.0064], ["O", "4e", 0.25, 0.1032, 0.4852], ["O", "4e", 0.25, 0.5687, 0.9962]], "relaxed_in": "r²SCAN+rVV10", "starting_structure": "a calculated one from the Materials Project"}, "values": {"band_gap_eV": 3.1, "gap_type": "indirect", "valence_top_at": "zone-boundary point k = (0.5, 0, 0.5)", "conduction_bottom_at": "Γ", "least_direct_gap_eV": 3.45, "least_direct_gap_at": "zone-boundary point k = (0, 0, 0.5)", "numerical_error_eV": 0.25, "quasiparticle_weight_at_valence_top": 0.71, "quasiparticle_weight_at_conduction_bottom": 0.71, "gap_between_the_same_states_in_r²SCAN_eV": 2.06, "gap_between_the_same_states_with_bare_exchange_eV": 14.5}, "measured": ["Measured: band gap 2.24 eV (single crystal).", "Measured: band gap 2.35 eV.", "Measured: optical gap 2.3 eV (orthorhombic layered (Pmmn), single crystal, 300 K, transmission EELS).", "Measured: smallest direct gap 2.3 eV (powder, diffuse reflectance)."], "ground_state": {"method": "r²SCAN+rVV10", "program": "dft", "energy_above_hull_meV_per_atom": 13, "band_gap_eV": 2.05, "magnetic_order": "none"}, "notes_on_the_results": {"notes": ["G₀W₀ starts from r²SCAN without rVV10, whose gap on this structure is 2.05 eV.", "On 36 k-points, with the screening and the empty bands cut off at 100 eV, G₀W₀'s gap is an unconverged 3.37 eV between the final edge states. Extrapolating the mesh, from 16 and 36 points, changes that by −0.02 eV. The DFT code's own correction for the incomplete basis, taken from two further runs on that finer mesh, one without it and one with it and with the program's own choice of bands and screening cutoff, changes it by −0.24 eV. The numerical error is about ±0.25 eV, mostly from the basis. The basis's share of that error isn't measured for this crystal, but is taken as 40% of the correction, and at least 0.25 eV.", "The compact d levels of V converge very slowly with the basis in GW, so where they form a band edge, the gap rests on the DFT code's correction for that basis, and may be off by a few tenths of an eV. Its accuracy isn't established for V, where the error may be larger.", "As is usual, this G₀W₀ takes only the self-energy's diagonal, and linearises the quasiparticle equation. The weights Z are from the runs without the basis correction.", "The DFT code gives the quasiparticle levels and their correction for the basis, and our own scripts extrapolate them in k-points and interpolate them onto a denser mesh of k-points.", "The remaining notes are on the crystal's structure and ground state.", "The crystal's relaxation moved far from the starting structure.", "The crystal lies 13 meV per atom above another structure of this formula, one from our own calculations in space group P4/n."]}, "run_times": {"this_property": ["G₀W₀@r²SCAN quasiparticle energies with their ground state, 2 runs (14 atoms, 448 bands, 100 eV screening cutoff): 25 s (16 k-points) and 62 s (36 k-points) on 4 vCPUs (AMD EPYC).", "r²SCAN+rVV10 single point with band energies (14 atoms, 48 k-points, bands at 16 k-points): 11 s on 4 vCPUs (Intel Xeon).", "G₀W₀@r²SCAN quasiparticle energies without the basis correction, with their ground state (14 atoms, 36 k-points, 448 bands, 100 eV screening cutoff): 57 s on 4 vCPUs (Intel Xeon).", "G₀W₀@r²SCAN quasiparticle energies with the basis correction, with their ground state (14 atoms, 36 k-points, 327 bands, 101 eV screening cutoff): 59 s on 4 vCPUs (Intel Xeon).", "Together these used 14 vCPU-minutes."]}}